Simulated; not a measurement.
{"formula": "Ta3AlC2", "space_group": "P6_3/mmc", "property": "dilute substitutional solute", "of": {"solute": "P"}, "method": {"name": "r²SCAN supercell, relaxed in a fixed cell and corrected for its strain", "program": "dft", "known_error": "In pure non-magnetic metals, plain r²SCAN missed 22 measured heats of solution by 0.13 eV on average and up to 0.5, 32 changes of volume by 0.6 Å³ and up to 3.8, with transition metals' the worst, and 18 bindings with a vacancy by 0.07 eV and up to 0.2, and all three heats at saturation were 0.3 to 0.7 eV too high; no compound was checked."}, "notes": ["One atom of P took the place of one of Al or C or Ta in a supercell of 108 atoms that repeats every 9.3 Å, and the atoms were relaxed in the fixed cell. Each of four unlike sites was calculated.", "An element's sites are numbered in the order in which the structure lists them.", "The values leave out spin–orbit coupling."], "structure": {"cell": {"a": 3.088, "c": 19.189}, "sites": [["Ta", "2a", 0, 0, 0], ["Ta", "4f", "1/3", "2/3", 0.1342], ["Al", "2b", 0, 0, 0.25], ["C", "4f", "1/3", "2/3", 0.5682]], "relaxed_in": "r²SCAN", "starting_structure": "a measured one from the Crystallography Open Database"}, "values": {"replaces": "Al", "heat_of_solution_from_its_element_eV": 0.68, "chemical_potential_of_the_replaced_atom_for_that_heat_from_its_element_eV": -0.37, "heat_of_solution_at_saturation_eV": 2.01, "change_of_volume_Å3_per_solute_atom": -3.7}, "ground_state": {"method": "r²SCAN", "program": "dft", "energy_above_hull_meV_per_atom": 0, "magnetic_order": "none"}, "notes_on_the_results": {"notes": ["Its heat of solution on Al is 0.68 eV, counted from black P (space group Cmce; measured enthalpies usually start from red P or else from white P, which lies higher). That is for the growth of the host that favours the solute most, with a chemical potential, counted from the element at 0 K, of −0.37 eV for Al, in equilibrium with solid Ta₄C₃ from our own calculations and solid Ta₂C from the Materials Project. The heat would be 1.37 eV on C, 3.91 eV on Ta2 and 4.87 eV on Ta1, in the growth that favours each. So those differences needn't be site preferences. The P prefers the site of Al to that of C by 0.82 eV where the host is grown poorest in Al, the site of Al to that of C by 0.62 eV where it is poorest in C, and the site of Al to that of C by 1.05 eV where it is poorest in Ta. At saturation the heat on Al is 2.01 eV, with chemical potentials, counted from the elements at 0 K, of −1.23 eV for P and −0.26 eV for Al, in equilibrium with solid AlP from the Materials Project, solid Ta₆C₅ (structure by analogy) and solid TaP from the Materials Project. That heat depends on how stable solid Ta₆C₅ really is, for which only a predicted structure was used. The higher the heat at saturation, the less dissolves.", "With the P on Al, relaxing moves the nearest atoms: 6 Ta by 0.09 Å inwards; 6 Al by 0.09 Å outwards. The P stays on the site, and as nearest neighbours has 6 Ta at 2.76 Å and 6 Al at 3.17 Å. By the cell's stress and the host's bulk modulus, each atom of P would shrink the crystal by 3.7 Å³, or 28% of a mean atom's volume. This state has no moments, and no run started with one on the solute.", "On C the P would change the volume by +9.9 Å³, and has 6 Ta at 2.32 to 2.40 Å. On Ta2 it would change the volume by +1.7 Å³, ends 0.53 Å off the site, and has 2 C at 1.92 Å. On Ta1 it would change the volume by −1.6 Å³, and has 6 C at 1.87 to 2.47 Å.", "No site between the atoms was calculated. Each cell was relaxed again after the P had been pushed 0.3 Å off its place, so that no symmetry could hold it. That lowered the cell's energy by 0.28 eV for the lone P on Ta2 and 0.15 eV for the lone P on Ta1, and the results above are for those forms. A lower form may still have been missed. Zero-point motion and the entropy of vibrations are left out."]}, "run_times": {"this_property": ["Choice of a supercell: 2 s on 16 vCPUs (AMD EPYC).", "r²SCAN single point, 2 runs (12 atoms, 1,323 k-points): 10 to 13 s each on 4 vCPUs (Intel Xeon 6975P-C).", "r²SCAN single point, 13 runs: from 8 s (12 atoms, 1,323 k-points) to 12 min (108 atoms, 147 k-points) on 16 vCPUs (AMD EPYC), summing to 48 min.", "r²SCAN relaxation in a fixed cell, 14 runs (108 atoms, 18 k-points): from 51 s (4 steps) to 3.7 min (8 steps) on 16 vCPUs (AMD EPYC), summing to 28 min.", "Together these used 20 vCPU-hours.", "Its runs, timed or not, include those on the perfect crystal, but not any shared ones behind its elements' energies and its competing phases."]}}